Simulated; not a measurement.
{"formula": "La2CoCrO6", "space_group": "R-3", "property": "dielectric response", "method": {"name": "r²SCAN+U (U = 2.3 eV on Co and 1 eV on Cr) finite displacements for the vibrations and the Born charges, by forces and Berry phases, and HSE06 perturbation theory for the electronic permittivity, at 0 K, in its magnetic order", "program": "dft", "known_error": "In our tests of this method on magnetic insulators in which HSE06 gave a value, most of them with a U, the electronic permittivity was typically 5% from the measured one (12 crystals, whose mean errors reached 10%), and the static one typically 7% (15, many measured at room temperature, whose mean errors reached 21%)."}, "notes": ["Perturbation theory here doesn't take r²SCAN with spin, so the electronic permittivity is HSE06's, on the same structure.", "The indices and the reflectance, at normal incidence, hold well below the gap and above the vibrations, and the polarisability is by Clausius and Mossotti's relation. A single permittivity is a mean over directions, and the single index and the reflectance follow from the mean electronic permittivity. The principal indices are listed lowest first, and the birefringence is their spread.", "Tensors have x along a and y in the plane of a and b, and a Born tensor is that of the atom at its site's listed position, with a row for each direction of the field.", "The listed frequencies are harmonic, at Γ and transverse, with each degenerate set given once. Stability away from Γ wasn't calculated.", "The remaining notes are on the crystal's structure and ground state.", "In our tests on oxides, the gap in r²SCAN with a U missed measured ones by 0.5 eV on average, and was about as often too wide as too narrow.", "r²SCAN+U can choose the wrong magnetic order, or give one to a crystal that really has none."], "values": {"static_permittivity": 23.1, "electronic_permittivity": 5.42, "ionic_permittivity": 17.7, "refractive_index": 2.33, "principal_refractive_indices": [2.298, 2.343, 2.343], "birefringence": 0.045, "reflectance_below_the_gap": 0.159, "electronic_polarisability_Å3_per_formula_unit": 16.3, "static_permittivity_tensor": [[20.8, 0, 0], [0, 20.8, 0], [0, 0, 27.7]], "electronic_permittivity_tensor": [[5.49, 0, 0], [0, 5.49, 0], [0, 0, 5.28]], "born_charges_e": [{"site": "La", "mean": 4.35, "tensor": [[4.48, 0.01, 0], [-0.01, 4.48, 0], [0, 0, 4.09]]}, {"site": "Co", "mean": 3.08, "tensor": [[3.13, 0.21, 0], [-0.21, 3.13, 0], [0, 0, 2.98]]}, {"site": "Cr", "mean": 3.7, "tensor": [[3.76, -0.7, 0], [0.7, 3.76, 0], [0, 0, 3.58]]}, {"site": "O", "mean": -2.58, "tensor": [[-2.89, -0.31, 0.6], [-0.47, -2.39, 0.38], [0.67, 0.29, -2.45]]}], "infrared_active_frequencies_cm-1": [138, 172, 269, 327, 357, 376, 420, 422, 547, 565], "permittivity_that_each_adds": [5.62, 5.96, 0.13, 1.11, 0.99, 0.04, 0.0, 2.11, 0.71, 1.02], "other_optical_frequencies_cm-1": [68, 127, 170, 277, 367, 436, 560, 702], "highest_polar_longitudinal_frequency_cm-1": 709}, "structure": {"cell": {"a": 5.486, "c": 13.17}, "sites": [["La", "6c", 0, 0, 0.2494], ["Co", "3a", 0, 0, 0], ["Cr", "3b", 0, 0, 0.5], ["O", "18f", 0.0043, 0.444, 0.7493]], "relaxed_in": "r²SCAN+U (U = 2.3 eV on Co and 1 eV on Cr)", "starting_structure": "a calculated one from the Alexandria database"}, "ground_state": {"method": "r²SCAN+U", "program": "dft", "energy_above_hull_meV_per_atom": 0, "magnetic_order": "ferromagnetic"}, "notes_on_the_results": {"notes": ["Of the 17.7 that the ions add to the mean permittivity, 5.96 comes from the vibration at 172 cm⁻¹ (kinetic energy 39% La, 32% O, 17% Co and 12% Cr), 5.62 from that at 138 cm⁻¹ (42% La, 35% O and 14% Co) and 2.11 from that at 422 cm⁻¹ (59% O, 28% Co and 12% Cr). The polar vibrations' mean frequency, weighted by what each adds and taken over inverse squares, is 182 cm⁻¹.", "The lowest optical vibration's kinetic energy is 82% O and 18% La, and the highest one's 100% O.", "The structure's symmetry forbids piezoelectricity.", "For comparison, the crystal was relaxed again and calculated wholly in PBEsol, with a U of 3.32 eV on Co and 2.8 eV on Cr. Its volume there is 2.3% smaller. Its gap on the k-mesh is then 1.14 eV. That gives a mean electronic permittivity of 7.20 and a static one of 25.4, with the lowest vibration at 66 cm⁻¹. That relaxation, and any run in PBEsol with phonons or Berry phases, count in this record's times, but not in its values."]}, "run_times": {"this_property": ["r²SCAN+U finite-difference Γ-point phonons with their ground state (10 atoms, 5×5×5 k-mesh, spin-polarised): 91 s on 16 vCPUs (AMD EPYC).", "r²SCAN+U single point with Berry-phase polarisation (10 atoms, 6×6×6 k-mesh, spin-polarised): 20 s on 4 vCPUs (AMD EPYC).", "r²SCAN+U single point with Berry-phase polarisation, 10 runs (10 atoms, 6×6×6 k-mesh, spin-polarised): 20 to 25 s each on 16 vCPUs (AMD EPYC), summing to 3.7 min.", "HSE06 single point (10 atoms, 50 k-points, spin-polarised): 68 s on 16 vCPUs (AMD EPYC).", "HSE06 DFPT permittivity and Born charges with their ground state (10 atoms, 50 k-points, further k-points of its own for the field's response, spin-polarised): 2.9 min on 16 vCPUs (AMD EPYC).", "PBEsol+U single point, 2 runs (10 atoms, spin-polarised): 10 s (98 k-points) and 20 s (7×7×7 k-mesh) on 4 vCPUs (AMD EPYC).", "PBEsol+U relaxation (10 atoms, 98 k-points, spin-polarised, 5 steps): 13 s on 4 vCPUs (AMD EPYC).", "PBEsol+U single point with band energies (10 atoms, 7×7×7 k-mesh, bands at 91 k-points, spin-polarised): 8 s on 16 vCPUs (AMD EPYC).", "PBEsol+U single point with band energies (10 atoms, 7×7×7 k-mesh, bands at 10 k-points, spin-polarised): 15 s on 4 vCPUs (AMD EPYC).", "PBEsol+U DFPT Γ-point phonons, permittivity and Born charges with their ground state (10 atoms, 6×6×6 k-mesh, further k-points of its own for the field's response, spin-polarised): 72 s on 16 vCPUs (AMD EPYC).", "Together these used 2.9 vCPU-hours."]}}